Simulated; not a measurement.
{"series": "AlN with 8 Zn on cation sites and 8 Zr on cation sites, in a cell of 48 formula units, as a film", "what_changes": "the strain", "about": "These values are gathered from the members' own records, and the series may have further members that aren't given here. A pair of members is compared in the methods that have both. The methods disagree on it if two put it in opposite orders, each by more than any stated margin, and it's otherwise too close to tell if one is within that margin. Signs are counted likewise. A percentage is null where the mean size is within the margin. Agreement between methods doesn't show that they're right.", "quantities": [{"quantity": "the wurtzite phase's gap, in eV", "methods_and_checks": ["DFT, from structures that the learned potential PET-MAD proposed. Each semilocal functional has its own relaxations, and any other method is a single point on those of r²SCAN+rVV10. A film is a bulk cell, strained from its own composition's stress-free wurtzite phase. The gap counts a defect's level. The nearest checks against measurements follow. The HSE06 gap, against AlScN, AlBN, AlYN and ZnMgO films: 12% off on 13 values (mark 10%); the changes are 39% off; 7 of 8 go the right way. This missed our marks."], "members": [{"member": "-3%", "r²SCAN+rVV10": 2.04, "r²SCAN": 2.06, "PBEsol": 1.7, "LDA": 1.67, "HSE06": 2.81}, {"member": "-2%", "r²SCAN+rVV10": 2.1, "r²SCAN": 2.13, "PBEsol": 1.77, "LDA": 1.73, "HSE06": 2.88}, {"member": "-1%", "r²SCAN+rVV10": 2.14, "r²SCAN": 2.17, "PBEsol": 1.81, "LDA": 1.77, "HSE06": 2.94}, {"member": "0%", "r²SCAN+rVV10": 2.16, "r²SCAN": 2.18, "PBEsol": 1.83, "LDA": 1.78, "HSE06": 2.98}, {"member": "1%", "r²SCAN+rVV10": 2.14, "r²SCAN": 2.17, "PBEsol": 1.81, "LDA": 1.75, "HSE06": 2.97}, {"member": "2%", "r²SCAN+rVV10": 2.11, "r²SCAN": 2.14, "PBEsol": 1.77, "LDA": 1.7, "HSE06": 2.93}, {"member": "3%", "r²SCAN+rVV10": 2.04, "r²SCAN": 2.08, "PBEsol": 1.68, "LDA": 1.61, "HSE06": 2.86}], "agreement": {"margin": 0.03, "all methods": {"on_each_member's_sign": {"agree": 7, "disagree": 0}, "on_each_pair's_order": {"agree": 11, "disagree": 1, "too_close_to_tell": 9}}, "r²SCAN against r²SCAN+rVV10": {"on_each_member's_sign": {"agree": 7, "disagree": 0}, "on_each_pair's_order": {"agree": 14, "disagree": 0, "too_close_to_tell": 7}, "mean_difference": 0.0286, "mean_absolute_difference_as_percent_of_the_mean_size": 1.4, "mean_absolute_difference_in_changes_between_members_as_percent_of_their_mean_size": 13.3}, "PBEsol against r²SCAN+rVV10": {"on_each_member's_sign": {"agree": 7, "disagree": 0}, "on_each_pair's_order": {"agree": 14, "disagree": 0, "too_close_to_tell": 7}, "mean_difference": -0.337, "mean_absolute_difference_as_percent_of_the_mean_size": 16.0, "mean_absolute_difference_in_changes_between_members_as_percent_of_their_mean_size": 20.0}, "LDA against r²SCAN+rVV10": {"on_each_member's_sign": {"agree": 7, "disagree": 0}, "on_each_pair's_order": {"agree": 12, "disagree": 0, "too_close_to_tell": 9}, "mean_difference": -0.389, "mean_absolute_difference_as_percent_of_the_mean_size": 18.5, "mean_absolute_difference_in_changes_between_members_as_percent_of_their_mean_size": 46.7}, "HSE06 against r²SCAN+rVV10": {"on_each_member's_sign": {"agree": 7, "disagree": 0}, "on_each_pair's_order": {"agree": 13, "disagree": 0, "too_close_to_tell": 8}, "mean_difference": 0.806, "mean_absolute_difference_as_percent_of_the_mean_size": 38.3, "mean_absolute_difference_in_changes_between_members_as_percent_of_their_mean_size": 46.7}}}, {"quantity": "the barrier to uniform reversal by the layered hexagonal structure, in meV per formula unit", "methods_and_checks": ["DFT, from structures that the learned potential PET-MAD proposed. Each semilocal functional has its own relaxations, and any other method is a single point on those of r²SCAN+rVV10. A film is a bulk cell, strained from its own composition's stress-free wurtzite phase. A barrier is its top over the starting state, so it leaves out the larger climb from any lower structure on the way. Barriers have no measured values. The nearest checks against measurements follow, for r²SCAN+rVV10. The steepest slope of a uniform reversal's energy against its polarisation, in stress-free cells, against alloy films' coercive fields: 4.0 times as large on 9 values (mark 50%). This missed our marks. In clamped AlScN it's 6 times. Films switch by nuclei and moving walls. That slope's relative changes, against those of coercive fields: the changes are 39% off; 12 of 14 go the right way. This met our marks."], "members": [{"member": "-3%", "r²SCAN+rVV10": 509.5, "r²SCAN": 505.5, "PBEsol": 473.2, "LDA": 487.5, "HSE06": 505.0}, {"member": "-2%", "r²SCAN+rVV10": 445.3, "r²SCAN": 445.3, "PBEsol": 408.4, "LDA": 420.7, "HSE06": 441.6}, {"member": "-1%", "r²SCAN+rVV10": 377.0, "r²SCAN": 379.6, "PBEsol": 340.2, "LDA": 349.4, "HSE06": 374.0}, {"member": "0%", "r²SCAN+rVV10": 313.2, "r²SCAN": 317.7, "PBEsol": 277.3, "LDA": 283.7, "HSE06": 311.1}, {"member": "1%", "r²SCAN+rVV10": 254.5, "r²SCAN": 260.5, "PBEsol": 220.1, "LDA": 224.1, "HSE06": 253.3}, {"member": "2%", "r²SCAN+rVV10": 200.6, "r²SCAN": 207.7, "PBEsol": 168.1, "LDA": 170.0, "HSE06": 200.2}, {"member": "3%", "r²SCAN+rVV10": 150.8, "r²SCAN": 158.7, "PBEsol": 120.7, "LDA": 120.9, "HSE06": 151.2}], "agreement": {"margin": 2.0, "all methods": {"on_each_member's_sign": {"agree": 7, "disagree": 0}, "on_each_pair's_order": {"agree": 21, "disagree": 0}}, "r²SCAN against r²SCAN+rVV10": {"on_each_member's_sign": {"agree": 7, "disagree": 0}, "on_each_pair's_order": {"agree": 21, "disagree": 0}, "mean_difference": 3.44, "mean_absolute_difference_as_percent_of_the_mean_size": 1.4, "mean_absolute_difference_in_changes_between_members_as_percent_of_their_mean_size": 3.2}, "PBEsol against r²SCAN+rVV10": {"on_each_member's_sign": {"agree": 7, "disagree": 0}, "on_each_pair's_order": {"agree": 21, "disagree": 0}, "mean_difference": -34.7, "mean_absolute_difference_as_percent_of_the_mean_size": 10.8, "mean_absolute_difference_in_changes_between_members_as_percent_of_their_mean_size": 1.8}, "LDA against r²SCAN+rVV10": {"on_each_member's_sign": {"agree": 7, "disagree": 0}, "on_each_pair's_order": {"agree": 21, "disagree": 0}, "mean_difference": -27.8, "mean_absolute_difference_as_percent_of_the_mean_size": 8.6, "mean_absolute_difference_in_changes_between_members_as_percent_of_their_mean_size": 2.4}, "HSE06 against r²SCAN+rVV10": {"on_each_member's_sign": {"agree": 7, "disagree": 0}, "on_each_pair's_order": {"agree": 21, "disagree": 0}, "mean_difference": -2.07, "mean_absolute_difference_as_percent_of_the_mean_size": 0.7, "mean_absolute_difference_in_changes_between_members_as_percent_of_their_mean_size": 1.4}}}, {"quantity": "the barrier on the lowest free path found, in meV per formula unit", "methods_and_checks": ["DFT, from structures that the learned potential PET-MAD proposed. Each semilocal functional has its own relaxations, and any other method is a single point on those of r²SCAN+rVV10. A film is a bulk cell, strained from its own composition's stress-free wurtzite phase. A barrier is its top over the starting state, so it leaves out the larger climb from any lower structure on the way. On a free path the rows of atoms needn't reverse in step, so its barrier depends on the cell's size. The main method is r²SCAN+rVV10. The other methods have only the saddle that is highest in the main one. Barriers have no measured values. The nearest checks against measurements follow, for r²SCAN+rVV10. The steepest slope of a uniform reversal's energy against its polarisation, in stress-free cells, against alloy films' coercive fields: 4.0 times as large on 9 values (mark 50%). This missed our marks. In clamped AlScN it's 6 times. Films switch by nuclei and moving walls. That slope's relative changes, against those of coercive fields: the changes are 39% off; 12 of 14 go the right way. This met our marks."], "members": [{"member": "-3%", "r²SCAN+rVV10": 64.0, "r²SCAN": 59.7, "PBEsol": 62.2, "LDA": 64.4, "HSE06": 58.2}, {"member": "-2%", "r²SCAN+rVV10": 69.5, "r²SCAN": 65.9, "PBEsol": 68.7, "LDA": 71.7, "HSE06": 65.7}, {"member": "-1%", "r²SCAN+rVV10": 75.6, "r²SCAN": 71.7, "PBEsol": 74.0, "LDA": 76.2, "HSE06": 70.8}, {"member": "0%", "r²SCAN+rVV10": 73.3, "r²SCAN": 71.1, "PBEsol": 68.9, "LDA": 70.5, "HSE06": 71.1}, {"member": "1%", "r²SCAN+rVV10": 67.1, "r²SCAN": 65.7, "PBEsol": 62.5, "LDA": 63.7, "HSE06": 65.7}, {"member": "2%", "r²SCAN+rVV10": 62.3, "r²SCAN": 60.2, "PBEsol": 59.7, "LDA": 61.5, "HSE06": 60.0}, {"member": "3%", "r²SCAN+rVV10": 57.4, "r²SCAN": 56.1, "PBEsol": 54.3, "LDA": 55.4, "HSE06": 56.4}], "agreement": {"margin": 2.0, "all methods": {"on_each_member's_sign": {"agree": 7, "disagree": 0}, "on_each_pair's_order": {"agree": 15, "disagree": 0, "too_close_to_tell": 6}}, "r²SCAN against r²SCAN+rVV10": {"on_each_member's_sign": {"agree": 7, "disagree": 0}, "on_each_pair's_order": {"agree": 18, "disagree": 0, "too_close_to_tell": 3}, "mean_difference": -2.69, "mean_absolute_difference_as_percent_of_the_mean_size": 4.0, "mean_absolute_difference_in_changes_between_members_as_percent_of_their_mean_size": 18.9}, "PBEsol against r²SCAN+rVV10": {"on_each_member's_sign": {"agree": 7, "disagree": 0}, "on_each_pair's_order": {"agree": 18, "disagree": 0, "too_close_to_tell": 3}, "mean_difference": -2.7, "mean_absolute_difference_as_percent_of_the_mean_size": 4.0, "mean_absolute_difference_in_changes_between_members_as_percent_of_their_mean_size": 22.3}, "LDA against r²SCAN+rVV10": {"on_each_member's_sign": {"agree": 7, "disagree": 0}, "on_each_pair's_order": {"agree": 18, "disagree": 0, "too_close_to_tell": 3}, "mean_difference": -0.829, "mean_absolute_difference_as_percent_of_the_mean_size": 2.6, "mean_absolute_difference_in_changes_between_members_as_percent_of_their_mean_size": 31.7}, "HSE06 against r²SCAN+rVV10": {"on_each_member's_sign": {"agree": 7, "disagree": 0}, "on_each_pair's_order": {"agree": 17, "disagree": 0, "too_close_to_tell": 4}, "mean_difference": -3.04, "mean_absolute_difference_as_percent_of_the_mean_size": 4.5, "mean_absolute_difference_in_changes_between_members_as_percent_of_their_mean_size": 27.8}}}, {"quantity": "the polarisation that reverses by the layered hexagonal structure, in μC/cm²", "methods_and_checks": ["DFT, from structures that the learned potential PET-MAD proposed. Each semilocal functional has its own relaxations, and any other method is a single point on those of r²SCAN+rVV10. A film is a bulk cell, strained from its own composition's stress-free wurtzite phase. The nearest checks against measurements follow, for r²SCAN+rVV10. The polarisation, against the remanent one of AlScN, AlBN, AlYN, AlGdN, GaScN and ZnMgO films: 7% off on 15 values (mark 10%); the changes are 37% off; 6 of 6 go the right way. This met our marks."], "members": [{"member": "-3%", "r²SCAN+rVV10": 135.9, "r²SCAN": 135.5, "PBEsol": 135.4, "LDA": 137.5}, {"member": "-2%", "r²SCAN+rVV10": 130.3, "r²SCAN": 130.0, "PBEsol": 129.6, "LDA": 131.5}, {"member": "-1%", "r²SCAN+rVV10": 124.6, "r²SCAN": 124.5, "PBEsol": 123.8, "LDA": 125.4}, {"member": "0%", "r²SCAN+rVV10": 119.0, "r²SCAN": 119.0, "PBEsol": 117.8, "LDA": 119.2}, {"member": "1%", "r²SCAN+rVV10": 113.3, "r²SCAN": 113.5, "PBEsol": 111.8, "LDA": 112.9}, {"member": "2%", "r²SCAN+rVV10": 107.5, "r²SCAN": 107.9, "PBEsol": 105.6, "LDA": 106.5}, {"member": "3%", "r²SCAN+rVV10": 101.6, "r²SCAN": 102.2, "PBEsol": 99.0, "LDA": 99.7}], "agreement": {"margin": 0.3, "all methods": {"on_each_member's_sign": {"agree": 7, "disagree": 0}, "on_each_pair's_order": {"agree": 21, "disagree": 0}}, "r²SCAN against r²SCAN+rVV10": {"on_each_member's_sign": {"agree": 7, "disagree": 0}, "on_each_pair's_order": {"agree": 21, "disagree": 0}, "mean_difference": 0.0571, "mean_absolute_difference_as_percent_of_the_mean_size": 0.2, "mean_absolute_difference_in_changes_between_members_as_percent_of_their_mean_size": 2.9}, "PBEsol against r²SCAN+rVV10": {"on_each_member's_sign": {"agree": 7, "disagree": 0}, "on_each_pair's_order": {"agree": 21, "disagree": 0}, "mean_difference": -1.31, "mean_absolute_difference_as_percent_of_the_mean_size": 1.1, "mean_absolute_difference_in_changes_between_members_as_percent_of_their_mean_size": 5.9}, "LDA against r²SCAN+rVV10": {"on_each_member's_sign": {"agree": 7, "disagree": 0}, "on_each_pair's_order": {"agree": 21, "disagree": 0}, "mean_difference": 0.0714, "mean_absolute_difference_as_percent_of_the_mean_size": 0.9, "mean_absolute_difference_in_changes_between_members_as_percent_of_their_mean_size": 10.1}}}]}